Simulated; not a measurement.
{"formula": "Na2TiSi4O11·2H2O", "space_group": "P2_1/c", "property": "spin–orbit splittings at the band edges", "method": {"name": "r²SCAN with spin–orbit coupling", "program": "dft", "known_error": "In our tests on 11 semiconductors with no atom heavier than tellurium, r²SCAN's split-off energies were typically 5% under the measured ones (in Carrier and Wei, arXiv:cond-mat/0403409), while its gaps are usually too narrow, and its spin splittings have had only one test against measurement (Sakano et al., arXiv:1205.3005)."}, "notes": ["The bands, and so the gap, were made self-consistent with spin–orbit coupling, with no atom moved.", "The crystal has an inversion, which with time reversal keeps every level twofold, so no band's spins are split.", "Coordinates of k are in the reciprocal axes of the conventional cell.", "The remaining notes are on the crystal's structure and ground state.", "In a wide-gap oxide of Ti, V, Nb, Ta, Mo or W, the gap in r²SCAN is typically 0 to 15% below the measured edge of absorption, by our tests."], "structure": {"cell": {"a": 8.987, "b": 8.716, "c": 7.386, "beta": 113.07}, "sites": [["Na", "4e", 0.1956, 0.1904, 0.7138], ["Ti", "2a", 0, 0, 0], ["H", "4e", 0.3352, 0.1141, 0.1013], ["H", "4e", 0.4808, 0.2077, 0.0894], ["Si", "4e", 0.1604, 0.659, 0.1991], ["Si", "4e", 0.3144, 0.5582, 0.909], ["O", "2d", 0.5, 0, 0.5], ["O", "4e", 0.0226, 0.7224, 0.567], ["O", "4e", 0.1021, 0.5352, 0.318], ["O", "4e", 0.2106, 0.0383, 0.2159], ["O", "4e", 0.2368, 0.5504, 0.0742], ["O", "4e", 0.3143, 0.7396, 0.8501], ["O", "4e", 0.3636, 0.2021, 0.0399]], "relaxed_in": "r²SCAN", "starting_structure": "a measured one from the Crystallography Open Database"}, "values": {"r²SCAN_gap_without_the_coupling_eV": 3.88, "r²SCAN_gap_with_the_coupling_eV": 3.88, "valence_top_at": "near k = (0.02, 0, 0.48)", "conduction_bottom_at": "zone-boundary point k = (0.5, 0.5, −0.5)", "valence_spin_splitting_meV": 0, "valence_spin_splitting_coefficient_α_eV_Å": 0, "conduction_spin_splitting_meV": 0, "conduction_spin_splitting_coefficient_α_eV_Å": 0}, "ground_state": {"method": "r²SCAN", "program": "dft", "energy_above_hull_meV_per_atom": 0, "magnetic_order": "none"}, "notes_on_the_results": {"notes": ["Without the coupling, neither edge is a threefold level that lies clear of the other bands, so no split-off energy is given."]}, "run_times": {"this_property": ["r²SCAN+SOC single point with band energies (48 atoms, 20 k-points, with a search for the band edges over many further k-points): 47 s on 16 vCPUs (Intel Xeon)."]}}